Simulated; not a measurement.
{"formula": "ScHf2Zr3N6", "space_group": "C2/m", "property": "plasma frequency and Fermi velocity", "method": {"name": "r²SCAN", "program": "The DFT code and BoltzTraP2 26.3.1", "known_error": "In our tests on 28 metals, its plasma frequencies missed the measured ones by 13% in the median and were mostly too high, most of all in the magnets Fe and FeSn, at 1.7 and 2.6 times the measured."}, "notes": ["BoltzTraP2 interpolated the bands from 9462 irreducible k-points. The sums over the Fermi surface are at 300 K, without spin–orbit coupling. The plasma frequency is Drude's, unscreened. All electrons are taken to have one mean free path λ, which isn't calculated. Correlations that make electrons heavier are left out."], "values": {"plasma_frequency_eV": 6.4, "rms_fermi_velocity_1e5_m_per_s": 8.22, "resistivity_times_mean_free_path_1e-16_ohm_m2": 10.4, "lowest_plasma_frequency_eV": 5.6, "highest_plasma_frequency_eV": 6.89, "resistivity_times_mean_free_path_along_best_axis_1e-16_ohm_m2": 9.26, "resistivity_times_mean_free_path_along_worst_axis_1e-16_ohm_m2": 12.8}, "structure": {"cell": {"a": 5.562, "b": 9.629, "c": 5.593, "beta": 109.36}, "sites": [["Sc", "2a", 0, 0, 0], ["Hf", "4g", 0, 0.3337, 0], ["Zr", "2d", 0, 0.5, 0.5], ["Zr", "4h", 0, 0.1635, 0.5], ["N", "4i", 0.2542, 0, 0.7616], ["N", "8j", 0.2478, 0.1675, 0.2422]], "relaxed_in": "r²SCAN", "starting_structure": "a calculated one from the Alexandria database"}, "ground_state": {"method": "r²SCAN", "program": "dft", "energy_above_hull_meV_per_atom": 23, "magnetic_order": "none"}, "notes_on_the_results": {"notes": ["The plasma frequency is 6.89 eV normal to the bc plane, 6.65 along b and 5.60 along c, with a root mean square of 6.40. On their own k-mesh, these sums have 0.27 states per eV and atom at the Fermi level.", "The resistivity times λ is 9.26 × 10⁻¹⁶ Ω m² at 2° from the normal to the bc plane, 9.87 along b and 12.8 at 2° from c, with a harmonic mean of 10.4."]}, "run_times": {"this_property": ["r²SCAN single point with band energies, 15 runs (12 atoms, 288 k-points): from 12 s (bands at 159 k-points) to 46 s (bands at 1,577 k-points) on 16 vCPUs, summing to 7.0 min.", "BoltzTraP2, band interpolation and Boltzmann transport, 3 runs (12 atoms, 6 bands): from 11 s (159 irreducible k-points) to 14 s (1,106 irreducible k-points) on 4 vCPUs (AMD EPYC), summing to 37 s.", "BoltzTraP2, band interpolation and Boltzmann transport, 2 runs (12 atoms, 6 bands): 49 s (3,312 irreducible k-points) and 5.7 min (9,462 irreducible k-points) on 32 vCPUs (AMD EPYC).", "Together these used 5.4 vCPU-hours."]}}